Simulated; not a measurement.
{"formula": "PbCu(SO4)(OH)2", "space_group": "P2_1/m", "property": "electric field gradients and quadrupole couplings", "method": {"name": "r²SCAN+U+rVV10 (U = 3 eV on Cu)", "program": "dft", "known_error": "In our tests on 74 crystals, none a known magnet or with a U, 83 quadrupole couplings lay typically 10% from the measured ones, but small ones can be far off, and in four salts with nearly degenerate d orbitals Fe's Mössbauer splittings were mostly 1.6 to 3 times too large."}, "notes": ["The gradients are for atoms at rest. Vzz is the tensor's principal value of largest size. A coupling is the size of eQVzz/h, for the isotope's tabulated quadrupole moment Q (Stone, IAEA, INDC(NDS)-0833, 2021). A site's number counts its element's sites in the structure's order.", "Spin–orbit coupling is left out, which can move the gradients at and beside Pb. In our tests it moved some heavy elements' by next to nothing, and Bi's in Bi₂Se₃ by over half.", "We haven't compared a gradient at Pb with measurement, so the known error doesn't cover it.", "The gradients are those of the magnetic state, whose order, uneven filling of the orbitals or slight distortion can give a site a gradient or an asymmetry that the structure's symmetry forbids. Where it makes a site's atoms differ, the largest is given. An NQR line leaves out the hyperfine field of that order, which would split it.", "Our tests had no ²H. Where water or a CH₃, NH₃ or NH₄ group turns, a measured coupling is an average, and can be far smaller.", "The remaining notes are on the crystal's structure and ground state.", "In our tests on ten oxides and oxychlorides of divalent Cu, the gap in r²SCAN with a U missed measured ones by 0.4 eV on average, and was from 1.0 too narrow to 0.4 too wide.", "r²SCAN+U+rVV10 can choose the wrong magnetic order, or give one to a crystal that really has none.", "Where Cu is beyond divalent, the gap and the moments can be false: r²SCAN with a U gave both to LaCuO₃, whose films are paramagnetic metals (Wang et al., arXiv:2504.07369, 2025)."], "caution": "The crystal's structure or ground state is in some doubt; see the notes after the results.", "structure": {"cell": {"a": 4.636, "b": 5.602, "c": 9.773, "beta": 105.42}, "sites": [["Pb", "2e", 0.0116, 0.25, 0.3429], ["Cu", "2a", 0, 0, 0], ["H", "2e", 0.2462, 0.25, 0.8632], ["H", "2e", 0.6024, 0.25, 0.0546], ["S", "2e", 0.544, 0.25, 0.6686], ["O", "2e", 0.2218, 0.25, 0.6669], ["O", "2e", 0.2549, 0.25, 0.9639], ["O", "2e", 0.576, 0.25, 0.523], ["O", "2e", 0.8251, 0.25, 0.0947], ["O", "4f", 0.3151, 0.5329, 0.2526]], "relaxed_in": "r²SCAN+U+rVV10 (U = 3 eV on Cu)", "starting_structure": "a measured one from the Crystallography Open Database"}, "values": {"sites": {"Pb": {"Vzz_1e21_V_per_m2": -25.8, "asymmetry": 0.22}, "Cu": {"Vzz_1e21_V_per_m2": -12.1, "asymmetry": 0.04, "Vzz_axis": "at 89° to its shortest bond (to O)", "isotope": "63Cu", "quadrupole_coupling_size_MHz": 64.6, "highest_NQR_line_MHz": 32.3}, "H1": {"Vzz_1e21_V_per_m2": 3.77, "asymmetry": 0.0, "isotope": "2H", "quadrupole_coupling_size_MHz": 0.261, "highest_NQR_line_MHz": 0.196}, "H2": {"Vzz_1e21_V_per_m2": 2.67, "asymmetry": 0.03, "isotope": "2H", "quadrupole_coupling_size_MHz": 0.185, "highest_NQR_line_MHz": 0.14}, "S": {"Vzz_1e21_V_per_m2": -1.04, "asymmetry": 0.47, "isotope": "33S", "quadrupole_coupling_size_MHz": 1.75, "highest_NQR_line_MHz": 0.906}, "O1": {"Vzz_1e21_V_per_m2": 12.6, "asymmetry": 0.04, "isotope": "17O", "quadrupole_coupling_size_MHz": 7.83, "highest_NQR_line_MHz": 2.35}, "O2": {"Vzz_1e21_V_per_m2": 9.14, "asymmetry": 0.14, "isotope": "17O", "quadrupole_coupling_size_MHz": 5.66, "highest_NQR_line_MHz": 1.69}, "O3": {"Vzz_1e21_V_per_m2": 13.2, "asymmetry": 0.17, "isotope": "17O", "quadrupole_coupling_size_MHz": 8.18, "highest_NQR_line_MHz": 2.44}, "O4": {"Vzz_1e21_V_per_m2": 6.24, "asymmetry": 0.45, "isotope": "17O", "quadrupole_coupling_size_MHz": 3.86, "highest_NQR_line_MHz": 1.12}, "O5": {"Vzz_1e21_V_per_m2": 13.5, "asymmetry": 0.21, "isotope": "17O", "quadrupole_coupling_size_MHz": 8.37, "highest_NQR_line_MHz": 2.49}}}, "ground_state": {"method": "r²SCAN+U+rVV10", "program": "dft", "energy_above_hull_meV_per_atom": 0, "magnetic_order": "ferromagnetic", "kind_of_order_is_decided_in_this_method": false}, "notes_on_the_results": {"notes": ["Among the atoms of Cu, Vzz lies along 2 different directions.", "By Löwdin's projections, Cu's d orbitals hold 9.27 electrons, and dxy + dx²−y² − (dxz + dyz)/2 − dz² is −0.66, with z along the axis of Vzz. These counts move charge from anions to cations, so they compare only between sites with like neighbours, and to about 0.03 electron. A positive imbalance makes Vzz more positive, but uneven p orbitals, which aren't counted, often outweigh it.", "The remaining notes are on the crystal's structure and ground state.", "The magnetic order is undecided, since the lowest states are too close to rank with confidence.", "The gap depends on the order: in r²SCAN+U+rVV10 and on the same k-points, another state, with opposed spins and no net moment, has a gap that is 0.18 eV wider.", "The electrons with a U may settle in several states, and this is the lowest that a search found in this cell."]}, "run_times": {"this_property": ["r²SCAN+U+rVV10 single point with electric field gradients (22 atoms, 168 k-points, spin-polarised): 53 s on 16 vCPUs (AMD EPYC).", "r²SCAN+U+rVV10 single point (22 atoms, 168 k-points, spin-polarised): 47 s on 16 vCPUs (AMD EPYC).", "Together these used 27 vCPU-minutes."]}}